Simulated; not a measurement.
{"formula": "K3Sm2AcSe6", "space_group": "C2/m", "property": "relaxed structure and formation energy", "method": {"name": "r²SCAN+rVV10", "program": "our DFT code", "known_error": "On compounds with a large volume per atom in our tests, it missed measured formation enthalpies by 0.06 eV per atom and volumes by 1.7% on average."}, "notes": ["A learned potential took the relaxation's first steps, and DFT finished it. No distortion of lower symmetry was looked for, except any that an order of spins or orbitals brings, so the crystal may be unstable against one.", "The values with spin–orbit coupling rest on a further run, with no atom moved. All the others leave it out.", "The hull is built from a list of measured and predicted phases of these elements, in the same method. Most of those were relaxed by a learned potential and then loosely by DFT, which in a few left the potential's cell as it was.", "A label such as K1 counts that element's sites, in the structure's order.", "The formation energy is relative to bcc K, rhombohedral Sm, fcc Ac and trigonal Se.", "Our list of phases has no other structure of this formula, so none was compared.", "Sm is calculated as trivalent, with its 4f electrons held in the core, so their moment and levels are left out. Its PAW file is pslibrary's, regenerated with an added f projector that was set by agreement with VASP.", "Holding 4f in the core leaves false steps in formation energy from one lanthanide to the next. The energy above the hull mostly cancels these steps. A frozen 4f shell overstates the lanthanides' contraction. In our r²SCAN tests against measured cells, insulators' volumes were typically 2% too large with Pr or Nd and 1 to 2% too small with Dy to Tm, against 0.5% too large with Y, La or Lu. Sm's empty 4f level may really lie below the conduction band, and narrow the gap.", "Actinium has no stable isotope, so this crystal is radioactive.", "The gap in r²SCAN+rVV10 is usually too narrow, unless a real 4f level lies inside it.", "With spin–orbit coupling a gap in r²SCAN+rVV10 is usually too narrow, so it needn't be nearer the real one than the gap without.", "Its values with spin–orbit coupling are our DFT code's without it, plus the changes that VASP finds in r²SCAN, since our DFT code can't add it with our PAW files that hold 4f electrons in the core."], "values": {"formation_energy_eV_per_atom": -2.057, "energy_above_hull_meV_per_atom": 9, "band_gap_eV": 2.4, "gap_is_direct": false, "least_direct_gap_eV": 2.71, "density_g_per_cm3": 4.98, "volume_Å3_per_atom": 31.09, "magnetic_order_without_4f_moments": "none", "formation_energy_with_spin_orbit_eV_per_atom": -2.047, "band_gap_with_spin_orbit_eV": 2.25, "least_direct_gap_with_spin_orbit_eV": 2.66, "dimensions_of_bonding": 3, "is_polar": false, "nearest_neighbours_Å": {"Sm–Se": 2.95, "Ac–Se": 3.09, "K–Se": 3.23}, "neighbours": {"K1": "6 Se (2 at 3.23 and 4 at 3.36 Å) [KSe₆ octahedron, angles 81 to 99°]", "K2": "6 Se (2 at 3.25, 2 at 3.34 and 2 at 3.36 Å) [KSe₆ octahedron, angles 80 to 100°]", "Sm": "6 Se at 2.95 Å [SmSe₆ octahedron, angles 85 to 93°]", "Ac": "6 Se at 3.09 Å [AcSe₆ octahedron, angles 85 to 95°]", "Se1": "2 Sm at 2.95 Å, 1 Ac at 3.09 Å and 3 K (1 at 3.23 and 2 at 3.34 Å)", "Se2": "2 Sm at 2.95 Å, 1 Ac at 3.09 Å and 3 K (1 at 3.25 and 2 at 3.36 Å)"}, "lowest_mixture_of_other_formulas": [{"formula": "KSmSe2", "space_group": "R-3m", "share_of_atoms": 0.667, "formation_energy_eV_per_atom": -2.05, "structure_is_from": "the Materials Project"}, {"formula": "KAcSe2", "space_group": "R-3m", "share_of_atoms": 0.333, "formation_energy_eV_per_atom": -2.096, "structure_is_by_analogy": true}], "energy_above_that_mixture_meV_per_atom": 9}, "structure": {"cell": {"a": 7.544, "b": 13.07, "c": 7.977, "beta": 108.43}, "sites": [["K", "2a", 0, 0, 0], ["K", "4g", 0, 0.3356, 0], ["Sm", "4h", 0, 0.1669, 0.5], ["Ac", "2d", 0, 0.5, 0.5], ["Se", "4i", 0.2238, 0, 0.7148], ["Se", "8j", 0.2457, 0.3261, 0.7149]], "relaxed_in": "r²SCAN+rVV10", "before_relaxation": {"source": "a calculated one from the Alexandria database", "space_group": "C2/m", "cell": {"a": 7.61, "b": 13.183, "c": 8.123, "beta": 108.23}, "sites": [["K", "2a", 0, 0, 0], ["K", "4g", 0, 0.3345, 0], ["Sm", "4h", 0, 0.1669, 0.5], ["Ac", "2d", 0, 0.5, 0.5], ["Se", "4i", 0.2236, 0, 0.7117], ["Se", "8j", 0.2441, 0.3265, 0.7114]]}}, "notes_on_the_results": {"notes": ["Through its 6 Se, Sm shares edges with 3 Sm and 3 Ac. Through its 6 Se, Ac shares edges with 6 Sm. That count leaves out K.", "No moments survive from a start with parallel spins.", "The band gap is indirect, from Γ to the zone-boundary point k = (0, 1, 0). The least direct gap lies at a point near k = (0.03, 0.92, −0.04). Here k is in the reciprocal axes of the conventional cell.", "In VASP's r²SCAN, the gap with spin–orbit coupling is 2.29 eV, against 2.45 eV without it. Its band edges weren't searched for again with spin–orbit coupling, so its gap with that may be too wide."]}, "run_times": {"relaxation_and_ground_state": ["The learned potential PET-OMat, first guess at the structure, which DFT may not use (12 atoms): 9 s on 4 vCPUs (AMD EPYC).", "Our DFT code, r²SCAN+rVV10 single point (12 atoms, 3×3×3 k-mesh, spin-polarised): 1.8 min on 4 vCPUs (Intel Xeon).", "Our DFT code, r²SCAN+rVV10 single point (12 atoms, 108 k-points): 32 s on 16 vCPUs (Intel Xeon).", "Our DFT code, r²SCAN+rVV10 relaxation (12 atoms, 3×3×3 k-mesh, 6 steps): 73 s on 16 vCPUs (Intel Xeon).", "Our DFT code, r²SCAN+rVV10 single point with band energies, 2 runs (12 atoms, 3×3×3 k-mesh): 15 s (bands at 47 k-points) and 21 s (bands at 69 k-points) on 16 vCPUs (Intel Xeon).", "Our DFT code, r²SCAN+rVV10 single point with band energies (12 atoms, 3×3×3 k-mesh, bands at 23 k-points): 44 s on 4 vCPUs (Intel Xeon)."]}}